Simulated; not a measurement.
{"formula": "BaAg5", "space_group": "P6/mmm", "property": "phonon spectrum", "method": {"name": "harmonic phonons by finite displacements in r²SCAN", "program": "The DFT code for the forces and phonopy 4.13 for the interpolation, with our own scripts for the force constants and sums", "known_error": "In our tests on crystals that r²SCAN makes metals without moments, the entropy at 298 K was typically 2% from the measured one and at worst 13% too low (13 crystals), the highest optical frequency at Γ, without any longitudinal shift, typically 4% and at worst 14% (14), and the zone's boundary wasn't tested."}, "notes": ["The force constants are from frozen waves at 6 distinct wavevectors, on a superlattice that is at least 11 Å across.", "The electrons are smeared by 0.15 eV, which weakens any anomaly that comes from the Fermi surface.", "The sums over the modes are given whether or not the crystal survives to each temperature, and leave out anharmonicity, thermal expansion and the electrons' part.", "The k-points can move a metal's low modes far: in our tests a denser mesh raised one by half in one metal, and made a large imaginary one real in another.", "An instability that the Fermi surface causes between the calculated wavevectors could be missed, as could a weak one to a uniform strain.", "The Debye temperature is that of a Debye spectrum with the same mean frequency, and can lie far from the usual one, which rests on the sound waves.", "The dispersion's lines are in the reciprocal axes of the conventional cell, and run from Γ up to the wave that doubles the primitive cell. A point with * is interpolated, which is least sure for the lowest branches, and can make a real mode imaginary."], "structure": {"cell": {"a": 5.851, "c": 4.589}, "sites": [["Ba", "1a", 0, 0, 0], ["Ag", "2c", "1/3", "2/3", 0], ["Ag", "3g", 0.5, 0, 0.5]], "relaxed_in": "r²SCAN", "starting_structure": "a measured one from the Crystallography Open Database"}, "values": {"has_imaginary_modes": false, "highest_frequency_cm-1": 180, "optical_frequencies_at_gamma_cm-1": [47, 69, 74, 74, 80, 80, 90, 90, 102, 102, 125, 125, 125, 156, 168], "frequencies_at_zone_boundary_cm-1": {"L": [27, 55, 61, 62, 68, 71, 80, 87, 89, 89, 92, 95, 96, 123, 124, 129, 150, 166], "M": [38, 43, 48, 55, 64, 72, 73, 75, 78, 83, 100, 102, 111, 115, 123, 141, 146, 158], "A": [52, 52, 55, 55, 58, 58, 67, 76, 89, 103, 103, 113, 113, 115, 122, 122, 131, 180]}, "dispersion_cm-1": {"(ζ, 0, 0)": {"ζ = 0": [0, 0, 0, 47, 69, 74, 74, 80, 80, 90, 90, 103, 103, 125, 125, 125, 156, 168], "ζ = 1/8*": [12, 14, 27, 48, 68, 69, 69, 82, 83, 92, 93, 99, 103, 124, 124, 129, 154, 167], "ζ = 1/4*": [25, 26, 50, 52, 61, 66, 67, 80, 82, 91, 99, 100, 102, 122, 122, 136, 150, 165], "ζ = 3/8*": [34, 36, 52, 54, 65, 67, 73, 76, 78, 83, 102, 102, 106, 119, 122, 143, 144, 160], "ζ = 1/2": [38, 43, 48, 55, 64, 72, 73, 75, 78, 83, 100, 102, 111, 115, 123, 141, 146, 158]}, "(ζ, ζ, 0)": {"ζ = 0": [0, 0, 0, 47, 69, 74, 74, 80, 80, 90, 90, 103, 103, 125, 125, 125, 156, 168], "ζ = 1/6*": [29, 29, 51, 58, 62, 63, 67, 78, 82, 88, 100, 102, 103, 121, 122, 138, 148, 163], "ζ = 1/4*": [37, 43, 57, 58, 62, 66, 71, 76, 77, 80, 103, 104, 106, 117, 125, 140, 146, 158], "ζ = 1/3*": [39, 54, 54, 61, 66, 66, 68, 70, 70, 88, 104, 105, 105, 114, 132, 132, 152, 152], "ζ = 1/2": [38, 43, 48, 55, 64, 72, 73, 75, 78, 83, 100, 102, 111, 115, 123, 141, 146, 158]}, "(0, 0, ζ)": {"ζ = 0": [0, 0, 0, 47, 69, 74, 74, 80, 80, 90, 90, 103, 103, 125, 125, 125, 156, 168], "ζ = 1/8*": [14, 14, 31, 53, 69, 73, 73, 75, 75, 91, 91, 108, 108, 118, 124, 124, 161, 165], "ζ = 1/4": [29, 29, 57, 65, 65, 68, 70, 70, 71, 95, 95, 106, 116, 116, 120, 120, 156, 171], "ζ = 3/8*": [42, 42, 58, 58, 65, 65, 67, 71, 94, 97, 100, 100, 116, 116, 121, 121, 143, 177], "ζ = 1/2": [52, 52, 55, 55, 58, 58, 67, 76, 89, 103, 103, 113, 113, 115, 122, 122, 131, 180]}}, "density_of_states": {"bin_width_cm-1": 10, "percent_of_modes": [0, 0, 1, 5, 4, 10, 13, 11, 8, 9, 9, 7, 10, 1, 2, 5, 3, 1]}, "mean_frequency_cm-1": 91, "mean_frequency_by_element_cm-1": {"Ba": 75, "Ag": 94}, "debye_temperature_of_the_mean_frequency_K": 175, "widest_gap_cm-1": 0, "zero_point_energy_meV_per_atom": 16.9, "vibrational_free_energy_meV_per_atom": {"50 K": 15, "100 K": 7, "200 K": -25, "298 K": -69, "600 K": -249, "1000 K": -547}, "vibrational_entropy_J_per_K_mol_atoms": {"50 K": 9.4, "100 K": 22.2, "200 K": 38.1, "298 K": 47.8, "600 K": 65.1, "1000 K": 77.8}, "isochoric_heat_capacity_J_per_K_mol_atoms": {"50 K": 14.7, "100 K": 21.4, "200 K": 24.0, "298 K": 24.5, "600 K": 24.8, "1000 K": 24.9}, "isochoric_specific_heat_at_298_K_J_per_g_K": 0.217, "mean_on_site_force_constant_N_per_m": {"Ba": 51, "Ag": 65}, "rms_displacement_along_one_axis_at_298_K_Å": {"Ba": 0.128, "Ag": 0.117}, "rms_displacement_along_one_axis_at_0_K_Å": {"Ba": 0.044, "Ag": 0.045}, "rms_displacement_by_axis_at_298_K_Å": {"Ba": {"c": 0.146, "perpendicular to c": 0.118}, "Ag": {"c": 0.102, "perpendicular to c": 0.124}}}, "ground_state": {"method": "r²SCAN", "program": "dft", "energy_above_hull_meV_per_atom": 0, "magnetic_order": "none"}, "notes_on_the_results": {"notes": ["The zone's boundary is listed only where a wave doubles the cell. The softest mode there has 72% of its kinetic energy on Ag and 28% on Ba, and moves the atoms mostly perpendicular to c. Ag moves furthest.", "The spectrum has no gap wider than 6 cm⁻¹."]}, "run_times": {"this_property": ["r²SCAN single point (6 atoms, 1,200 k-points): 24 s on 4 vCPUs (AMD EPYC).", "r²SCAN single point, 20 runs: from 21 s (6 atoms, 1,200 k-points) to 3.8 min (24 atoms, 300 k-points) on 16 vCPUs, summing to 30 min.", "phonopy, phonon spectrum and thermal properties from given force constants (6 atoms): 2 s on 4 vCPUs (AMD EPYC).", "phonopy, phonon density of states from given force constants (6 atoms): 2 s on 4 vCPUs (AMD EPYC).", "phonopy, phonon dispersion from given force constants (6 atoms): 2 s on 4 vCPUs (AMD EPYC).", "Together these used 8.1 vCPU-hours."]}}